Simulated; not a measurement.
{"material": "amorphous SiO₂/largely crystalline HfO₂ with an oxide layer of 75% Lu and 25% Sc", "family": "dipole layers between amorphous silica and largely crystalline hafnia", "design": {"dopant": "Sc", "codopant": "Lu", "share": 75}, "added_cations_1e14_per_cm2": {"Lu": 5.44, "Sc": 1.81}, "method": "Learned potentials made this structure. NEP89 quenched the two films, and PET-MAD relaxed them, and then, with every mass set to 25 u, melted the middle of the stack at 5000 K, held it at 3200 K for 4.5 ps, cooled it to 1400 K in 9 ps and then to 100 K, and relaxed it. r²SCAN at 500 eV (PAW, Γ point, dipole correction) then relaxed it for up to 12 steps, towards 0.12 eV/Å. Atoms tagged 0 stayed where the potentials put them, and those tagged 2 moved as one body. The undoped stacks' and crystalline oxides' values were calculated beforehand in the DFT code, with the same PAW files. A threshold shift is the vacuum step of a blank, which is the same stack with a layer of HfO₂, less this stack's.", "check_against_measurements": "This method missed its check: for six elements, differences between mean shifts were 0.32 V off, where 0.25 was allowed and predicting no change gives 0.44. That supports a large change's direction, and not its size. The other quantities are unchecked. No measured shift was compared for Lu. Measured with Sc alone, in other stacks: −0.05 V for a whole film of its oxide, with fixed charge taken out (Adachi et al., ECS Transactions 11(4), 157, 2007).", "limits": "There is no silicon channel, gate metal or fixed charge, and the layer was put at the interface by hand. The potentials have no explicit long-range electrostatics. PET-MAD's energies favour large dipoles more than r²SCAN's do, so it probably exaggerates differences between layers. The slab's free faces can set its gap. The melt's height is fixed by an assumed volume for each oxide, which the added thickness mostly repeats.", "note": "This is one small glass. Its step scatters from glass to glass by 0.6 to 1.2 V, depending on the layer, so only the mean of many is a prediction. A state's shares are as the DFT code divides it among the atoms, and another division would give other shares.", "zero_of_the_shifts": "The blank only adds HfO₂ to HfO₂, which should shift nothing, yet its vacuum step lies 0.26 ± 0.05 V from that of the stack with no layer, for an unknown cause. So the zero of these shifts is unsure by about that much, and those from the blank were mostly more negative than the measured ones. This layer's mean shift is negative from the blank and positive from the stack with no layer, so the calculation doesn't show which way it moves a threshold.", "threshold_shift_of_all_cells_V": {"mean": -0.256, "standard_error": 0.078, "cells": 124, "mean_from_the_stack_with_no_layer": 0.012}, "r2SCAN": {"vacuum_step_hafnia_less_silica_eV": -1.649, "slab_gap_eV": 3.804, "highest_filled_state_shares": {"O": 0.79, "Si": 0.0, "Hf": 0.01, "Lu": 0.19, "Sc": 0.0}, "lowest_empty_state_shares": {"O": 0.4, "Si": 0.0, "Hf": 0.56, "Lu": 0.03, "Sc": 0.01}, "threshold_shift_V": -0.737, "largest_force_left_eV_per_angstrom": 0.107, "dopants": {"Lu": {"effective_coordination_number": 4.69, "oxygen_bond_angstrom": 2.183, "share_of_its_oxygens_on_Si": 0.29, "share_of_its_oxygens_on_Hf": 0.71}, "Sc": {"effective_coordination_number": 4.95, "oxygen_bond_angstrom": 2.069, "share_of_its_oxygens_on_Si": 0.18, "share_of_its_oxygens_on_Hf": 0.82}}, "Si_O_Si_bridges": 41, "oxygens_on_one_Si": 14, "O_O_bonds": 0}, "structure_from_the_learned_potentials": {"cell_angstrom": [10.5, 10.5, 29.0], "elements": "O Si Si Si O O O Si O O O Si Si O Si O Si Si Si O Si O O Si O O O Si Si O O O O O Si O O Si O O Si O O O O Si O O Si O O O O Si O Si O O O Si Si O O Si O O O O O O O O Hf O O Hf O O O O Hf O O Hf Hf O Hf O O O Hf O Hf O O O O O Hf O Hf O O O Hf O O Hf O O Hf Hf O O Hf O O O O Hf Hf O O O O Hf O Hf O O Hf O O O Hf O O O Hf O Hf O O Hf O O Lu O O O Lu O Sc Lu Sc O Lu O O Lu O Lu O O", "tags": "11100011111001000110111001011001110001011000001100101011000001110010000121212211121221122211111221212111221211112122221122111122221211222222112111111111111111111111", "positions_angstrom": [[6.695, 8.991, 13.071], [7.225, 4.238, 10.813], [6.742, 6.938, 9.231], [1.159, 3.825, 6.075], [6.919, 7.622, 6.09], [6.469, 1.469, 6.312], [10.335, 4.212, 10.048], [10.168, 4.177, 11.663], [0.358, 0.116, 13.132], [7.396, 10.24, 10.868], [4.282, 9.399, 11.144], [8.874, 3.632, 6.4], [10.361, 4.846, 8.575], [5.19, 1.792, 12.714], [3.841, 4.795, 5.879], [1.033, 4.197, 7.661], [7.846, 0.888, 6.989], [7.022, 1.03, 9.948], [4.122, 0.154, 10.106], [4.77, 3.497, 5.48], [9.682, 3.527, 16.616], [10.374, 0.677, 10.569], [2.38, 7.036, 16.378], [8.081, 8.376, 6.974], [1.217, 0.791, 8.311], [8.498, 4.33, 11.9], [1.856, 8.238, 7.492], [2.884, 8.552, 11.387], [0.764, 10.285, 9.555], [8.982, 2.022, 6.694], [10.392, 9.069, 8.944], [9.114, 4.899, 15.908], [6.52, 7.639, 10.709], [0.266, 5.358, 12.535], [2.26, 1.358, 7.209], [3.602, 4.779, 7.478], [3.718, 9.927, 8.702], [10.172, 1.202, 12.083], [2.317, 4.683, 5.286], [7.335, 2.601, 10.444], [3.627, 1.966, 12.375], [7.567, 8.204, 8.534], [1.594, 2.268, 6.06], [10.159, 4.002, 5.449], [4.715, 6.122, 5.557], [6.066, 3.047, 6.363], [5.965, 4.533, 11.762], [5.45, 0.963, 9.722], [0.318, 7.854, 7.968], [0.245, 6.421, 8.741], [1.835, 9.416, 10.437], [8.157, 9.908, 6.433], [3.198, 3.55, 12.5], [4.162, 3.597, 8.42], [0.178, 2.727, 12.175], [7.334, 8.783, 11.589], [7.372, 3.883, 5.838], [3.384, 2.216, 8.021], [7.768, 0.681, 8.575], [3.17, 9.232, 7.326], [5.41, 7.195, 6.567], [4.024, 4.143, 9.899], [7.325, 5.441, 9.687], [1.898, 10.252, 13.693], [5.585, 6.609, 8.082], [2.811, 0.039, 6.432], [3.244, 1.303, 10.891], [9.612, 7.793, 6.847], [8.996, 4.578, 7.723], [4.389, 8.449, 6.635], [5.712, 3.369, 7.935], [8.818, 8.269, 12.133], [4.084, 0.086, 23.285], [7.443, 6.597, 14.508], [5.556, 0.088, 21.9], [2.278, 10.477, 19.265], [2.791, 8.844, 23.657], [8.076, 7.086, 21.706], [9.272, 2.277, 19.816], [6.401, 8.916, 20.129], [4.422, 8.221, 16.826], [8.08, 3.587, 21.707], [0.419, 10.445, 18.308], [4.084, 3.587, 23.288], [6.668, 5.34, 22.192], [8.16, 0.152, 18.542], [4.004, 5.148, 11.63], [5.551, 7.088, 21.898], [10.485, 1.837, 23.708], [10.484, 8.838, 23.711], [8.197, 1.102, 16.573], [9.202, 4.868, 19.604], [9.747, 6.752, 19.841], [7.931, 6.869, 18.442], [5.208, 6.429, 15.993], [2.831, 0.088, 21.7], [5.232, 8.836, 23.713], [4.118, 0.59, 18.907], [9.336, 3.587, 23.288], [9.267, 8.784, 19.864], [1.418, 5.342, 22.186], [1.264, 1.639, 20.058], [1.092, 5.614, 19.971], [3.475, 3.768, 16.131], [1.421, 1.839, 22.185], [0.3, 7.09, 21.895], [0.45, 3.726, 17.572], [6.671, 1.837, 22.193], [6.319, 4.405, 17.774], [1.62, 8.788, 20.132], [6.026, 0.245, 19.084], [8.518, 8.734, 17.951], [5.556, 3.588, 21.901], [6.574, 5.285, 20.158], [1.42, 8.84, 22.184], [0.305, 0.089, 21.894], [10.483, 5.339, 23.711], [5.229, 5.338, 23.714], [4.332, 6.94, 18.66], [7.605, 3.618, 19.41], [9.334, 7.088, 23.288], [8.082, 0.081, 21.708], [6.252, 8.741, 17.674], [9.048, 9.676, 16.228], [6.477, 3.661, 15.124], [0.934, 8.48, 16.302], [2.829, 3.59, 21.704], [9.339, 0.085, 23.287], [8.042, 5.34, 23.662], [8.045, 1.84, 23.663], [9.778, 0.382, 19.889], [2.789, 5.343, 23.657], [1.713, 9.942, 15.253], [4.631, 8.863, 15.061], [6.67, 8.838, 22.191], [2.824, 7.097, 21.702], [0.304, 3.59, 21.895], [2.792, 1.84, 23.656], [4.081, 7.089, 23.286], [5.233, 1.837, 23.714], [6.124, 7.072, 19.407], [2.717, 9.045, 17.765], [8.042, 8.837, 23.664], [7.106, 5.28, 16.038], [8.67, 1.12, 12.648], [8.379, 2.989, 17.546], [6.999, 2.332, 13.409], [7.379, 0.78, 14.823], [4.32, 6.117, 13.415], [10.496, 7.52, 17.997], [8.739, 9.788, 13.962], [2.77, 1.073, 13.442], [5.628, 7.534, 14.045], [2.272, 7.133, 18.969], [0.354, 3.565, 19.52], [6.564, 1.934, 20.028], [9.358, 6.614, 13.463], [3.104, 6.982, 11.118], [10.303, 7.93, 14.749], [3.329, 5.505, 15.201], [2.388, 8.902, 12.911], [5.181, 2.943, 16.739], [9.655, 2.227, 15.643], [6.228, 1.164, 17.273]]}, "structure_after_r2SCAN": {"cell_angstrom": [10.5, 10.5, 29.0], "elements": "O Si Si Si O O O Si O O O Si Si O Si O Si Si Si O Si O O Si O O O Si Si O O O O O Si O O Si O O Si O O O O Si O O Si O O O O Si O Si O O O Si Si O O Si O O O O O O O O Hf O O Hf O O O O Hf O O Hf Hf O Hf O O O Hf O Hf O O O O O Hf O Hf O O O Hf O O Hf O O Hf Hf O O Hf O O O O Hf Hf O O O O Hf O Hf O O Hf O O O Hf O O O Hf O Hf O O Hf O O Lu O O O Lu O Sc Lu Sc O Lu O O Lu O Lu O O", "tags": "11100011111001000110111001011001110001011000001100101011000001110010000121212211121221122211111221212111221211112122221122111122221211222222112111111111111111111111", "positions_angstrom": [[6.486, 9.055, 12.997], [7.178, 4.253, 10.769], [6.728, 6.944, 9.211], [1.159, 3.825, 6.075], [6.919, 7.622, 6.09], [6.469, 1.469, 6.312], [10.304, 4.27, 10.075], [10.102, 4.235, 11.692], [0.189, 0.146, 13.04], [7.373, 10.194, 10.835], [4.189, 9.442, 11.175], [8.874, 3.632, 6.4], [10.361, 4.846, 8.575], [5.003, 1.888, 12.676], [3.841, 4.795, 5.879], [1.033, 4.197, 7.661], [7.846, 0.888, 6.989], [7.0, 1.01, 9.943], [4.069, 0.174, 10.104], [4.77, 3.497, 5.48], [9.358, 3.725, 16.322], [10.285, 0.752, 10.504], [2.009, 7.23, 16.251], [8.081, 8.376, 6.974], [1.217, 0.791, 8.311], [8.424, 4.316, 11.89], [1.856, 8.238, 7.492], [2.785, 8.598, 11.378], [0.705, 10.327, 9.542], [8.982, 2.022, 6.694], [10.392, 9.069, 8.944], [8.884, 5.049, 15.472], [6.372, 7.63, 10.659], [0.129, 5.418, 12.614], [2.26, 1.358, 7.209], [3.602, 4.779, 7.478], [3.718, 9.927, 8.702], [10.051, 1.28, 12.017], [2.317, 4.683, 5.286], [7.267, 2.607, 10.429], [3.46, 2.039, 12.276], [7.567, 8.204, 8.534], [1.594, 2.268, 6.06], [10.159, 4.002, 5.449], [4.715, 6.122, 5.557], [6.066, 3.047, 6.363], [5.925, 4.542, 11.742], [5.426, 0.951, 9.752], [0.318, 7.854, 7.968], [0.245, 6.421, 8.741], [1.781, 9.502, 10.439], [8.157, 9.908, 6.433], [3.033, 3.63, 12.365], [4.162, 3.597, 8.42], [0.129, 2.777, 12.167], [7.186, 8.748, 11.563], [7.372, 3.883, 5.838], [3.384, 2.216, 8.021], [7.768, 0.681, 8.575], [3.17, 9.232, 7.326], [5.41, 7.195, 6.567], [4.048, 4.156, 9.885], [7.324, 5.458, 9.668], [1.724, 10.31, 13.613], [5.585, 6.609, 8.082], [2.811, 0.039, 6.432], [3.16, 1.357, 10.795], [9.612, 7.793, 6.847], [8.996, 4.578, 7.723], [4.389, 8.449, 6.635], [5.712, 3.369, 7.935], [8.612, 8.188, 12.172], [3.488, 0.182, 23.031], [7.17, 6.829, 14.674], [4.961, 0.183, 21.646], [1.824, 10.598, 19.121], [2.196, 8.94, 23.404], [7.481, 7.181, 21.452], [8.727, 2.322, 19.388], [5.831, 9.021, 19.889], [3.92, 8.292, 16.633], [7.484, 3.682, 21.453], [-0.014, 10.467, 18.005], [3.489, 3.682, 23.034], [6.073, 5.435, 21.938], [7.672, 0.216, 18.251], [3.938, 5.201, 11.572], [4.956, 7.184, 21.644], [9.89, 1.932, 23.454], [9.889, 8.934, 23.457], [7.79, 1.302, 16.367], [8.665, 4.948, 19.383], [9.254, 6.821, 19.541], [7.395, 6.831, 17.968], [4.825, 6.537, 15.917], [2.235, 0.183, 21.446], [4.636, 8.931, 23.459], [3.641, 0.709, 18.716], [8.741, 3.682, 23.034], [8.65, 8.821, 19.51], [0.822, 5.437, 21.932], [0.689, 1.719, 19.801], [0.562, 5.688, 19.76], [2.98, 3.922, 15.796], [0.826, 1.934, 21.931], [-0.295, 7.186, 21.641], [0.05, 3.925, 17.363], [6.076, 1.932, 21.939], [5.684, 4.397, 17.59], [1.002, 8.91, 19.909], [5.551, 0.361, 18.825], [7.939, 8.782, 17.588], [4.961, 3.684, 21.647], [6.065, 5.391, 19.904], [0.825, 8.935, 21.93], [-0.29, 0.184, 21.641], [9.887, 5.434, 23.457], [4.634, 5.434, 23.46], [3.857, 7.062, 18.526], [7.032, 3.723, 19.119], [8.738, 7.183, 23.034], [7.487, 0.176, 21.454], [5.804, 8.862, 17.457], [8.653, 9.844, 16.036], [6.191, 3.839, 14.928], [0.537, 8.806, 16.309], [2.233, 3.685, 21.45], [8.743, 0.18, 23.033], [7.447, 5.435, 23.408], [7.45, 1.935, 23.409], [9.266, 0.42, 19.57], [2.193, 5.439, 23.403], [1.52, 10.081, 15.186], [4.303, 8.991, 14.929], [6.074, 8.933, 21.937], [2.229, 7.192, 21.448], [-0.292, 3.685, 21.642], [2.197, 1.936, 23.403], [3.486, 7.185, 23.032], [4.637, 1.932, 23.46], [5.664, 7.174, 19.134], [2.279, 9.16, 17.694], [7.447, 8.932, 23.41], [6.804, 5.362, 16.054], [8.541, 1.246, 12.555], [7.91, 3.452, 17.16], [6.831, 2.556, 13.21], [7.08, 0.942, 14.632], [4.206, 6.173, 13.332], [10.062, 7.544, 17.801], [8.51, 9.876, 13.814], [2.574, 1.141, 13.318], [5.398, 7.65, 14.022], [1.806, 7.218, 18.837], [-0.19, 3.662, 19.281], [6.05, 2.032, 19.798], [9.146, 6.577, 13.669], [2.996, 7.03, 11.08], [10.022, 8.129, 14.716], [2.904, 5.704, 14.974], [2.234, 8.934, 12.89], [4.706, 3.032, 16.289], [9.341, 2.329, 15.509], [5.815, 1.365, 17.071]]}, "run_times": ["melt and quench of 2 cells with the learned potential PET-MAD, 64 runs (164 atoms): 2,024 to 5,140 s each on 4 vCPUs (AMD EPYC, Intel Xeon).", "r²SCAN relaxation, 128 runs (164 atoms): 130 to 1,020 s each on 16 vCPUs (AMD EPYC, Intel Xeon).", "HSE06 single point, 4 runs (164 atoms): 425 to 596 s each on 16 vCPUs (AMD EPYC)."]}